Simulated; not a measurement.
{"formula": "SrV3O7", "space_group": "Pmmn", "property": "surface energy and band edges", "of": {"face": "(0 0 1)", "termination": "Sr, with 2 O at 1.24 Å, O at 1.37 Å and 2 V at 2.82 Å beneath it as cut"}, "method": {"name": "r²SCAN+U (U = 1 eV on V) on a slab, with HSE06 for the band edges that are marked so", "program": "dft", "known_error": "Magnets with a gap are untested, and on ten faces of other crystals ionisation energies were on average 0.8 eV too low in r²SCAN and 0.4 eV off in HSE06, and up to 1.7 and 1.1 too low. No slab in those tests had a U."}, "notes": ["The slab was started in the crystal's magnetic order, and no other was tried at the face.", "The band edges are the crystal's own, and leave out the face's states in the gap.", "The moments are sizes, for each element's outermost atoms, however deep those lie. Each is within a sphere whose radius is about 0.4 of its atom's shortest bond, so a change in that bond at the face changes the value by that alone.", "The cut isn't flat, but goes round some atoms.", "The cut breaks 14.5 Sr–O (2.59 Å) bonds per nm², for the two new faces together.", "In the slab's middle, the orbitals that have a U started from the crystal's own filling. Near its faces they went on from a thinner slab's, which had started from that too. The free atoms were slightly shaken. The outer ions' other fillings weren't searched, and one may lie lower.", "The slab is bare and stoichiometric. A learned potential (PET-OMat) chose its cut and starting positions, from which r²SCAN+U relaxed it, with its middle held. A reconstruction may have been missed.", "The remaining notes are on the crystal's structure and ground state.", "r²SCAN+U can choose the wrong magnetic order, or give one to a crystal that really has none.", "A U can give moments to a compound with one d electron that really has none, as it does the metal SrVO₃, and VO₂, whose ions really pair."], "caution": "Some of these results are doubtful; see the notes after them.", "values": {"surface_energy_J_per_m2": 0.72, "ionisation_energy_eV": 3.2, "electron_affinity_eV": 1.02, "ionisation_energy_hse06_eV": 4.21, "electron_affinity_hse06_eV": 0.47, "gap_at_face_eV": 1.35, "filled_surface_states_above_valence_top_eV": 0.18, "empty_surface_states_below_conduction_bottom_eV": 0.65, "tensile_surface_stress_averaged_over_directions_N_per_m": -0.1, "outer_atoms_move_out_from_slab_middle_A": {"Sr": -0.65}, "moment_within_spheres_of_topmost_atoms_μB": {"V": 0.7}, "their_moment_within_spheres_in_the_crystal_μB": {"V": 0.69}}, "structure": {"origin_choice": 2, "cell": {"a": 5.271, "b": 10.495, "c": 5.4}, "sites": [["Sr", "2a", 0.25, 0.25, 0.1446], ["V", "2b", 0.25, 0.75, 0.4094], ["V", "4e", 0.25, 0.0167, 0.622], ["O", "2b", 0.25, 0.75, 0.1084], ["O", "4e", 0.25, 0.049, 0.9143], ["O", "8g", 0.0132, 0.6205, 0.5385]], "relaxed_in": "r²SCAN+U (U = 1 eV on V)", "starting_structure": "a measured one from the Crystallography Open Database", "slab": {"atoms": 66, "thickness_A": 16.2, "surface_cell": {"a": 5.27, "b": 10.49, "gamma": 90.0}}}, "ground_state": {"method": "r²SCAN+U", "program": "dft", "energy_above_hull_meV_per_atom": 10, "magnetic_order": "antiferromagnetic"}, "notes_on_the_results": {"notes": ["In HSE06 the crystal and the slab may have their open shells in different states, so its band edges are less sure.", "The surface stress isn't converged with thickness: a thinner slab gives -0.3 N/m."]}, "run_times": {"this_property": ["The learned potential PET-OMat, first guess at the structure, which DFT may not use (22 atoms): 19 s on 4 vCPUs (AMD EPYC).", "The learned potential PET-OMat, screening and relaxations of candidate slabs, 3 runs (at most 96 atoms): from 2.4 min (1 face) to 7.8 min (12 faces) on 16 vCPUs (Intel Xeon), summing to 13 min.", "r²SCAN+U relaxation in a fixed cell, 8 runs (spin-polarised): from 1.8 min (22 atoms, 40 k-points, 5 steps) to 57 min (110 atoms, 6 k-points, cell with vacuum, 6 steps) on 16 vCPUs (AMD EPYC), summing to 2.4 h.", "r²SCAN+U relaxation in a fixed cell (110 atoms, 8 k-points, spin-polarised, cell with vacuum, 7 steps): 31 min on 32 vCPUs (AMD EPYC).", "r²SCAN+U single point, 3 runs (22 atoms, spin-polarised): from 71 s (40 k-points) to 86 s (42 k-points) on 4 vCPUs (AMD EPYC), summing to 3.9 min.", "r²SCAN+U single point, 8 runs (spin-polarised, cell with vacuum): from 74 s (44 atoms, 6 k-points) to 22 min (110 atoms, 6 k-points) on 16 vCPUs (AMD EPYC), summing to 42 min.", "r²SCAN+U single point (110 atoms, 8 k-points, spin-polarised, cell with vacuum): 5.3 min on 32 vCPUs (AMD EPYC).", "r²SCAN+U single point with band energies, 2 runs (8 k-points, bands at 22 k-points, spin-polarised, cell with vacuum): 6.6 min (66 atoms) and 33 min (110 atoms) on 32 vCPUs.", "r²SCAN+U single point with band energies (22 atoms, 24 k-points, bands at 1 k-point, spin-polarised): 55 s on 4 vCPUs (AMD EPYC).", "r²SCAN+U single point with band energies (110 atoms, 6 k-points, bands at 17 k-points, spin-polarised, cell with vacuum): 50 min on 16 vCPUs (AMD EPYC).", "HSE06 single point, 2 runs (spin-polarised): 98 s (22 atoms, 24 k-points) and 59 min (44 atoms, 6 k-points, cell with vacuum) on 16 vCPUs (AMD EPYC).", "HSE06 single point (66 atoms, 4 k-points, spin-polarised, cell with vacuum): 77 min on 32 vCPUs (AMD EPYC).", "HSE06 single point, unfinished (66 atoms, 6 k-points, spin-polarised, cell with vacuum): 6.7 h on 16 vCPUs (Intel Xeon).", "Together these used 271 vCPU-hours.", "These runs were for 3 cuts of its faces together."]}}